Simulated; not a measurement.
{"formula": "GaP", "space_group": "F-43m", "property": "barrier to an ion's migration", "of": {"ion": "Ga", "charge": 3, "mechanism": "interstitial", "path": "the easiest"}, "method": {"name": "r²SCAN in a supercell, on paths from nudged elastic bands in the learned potential PET-MAD", "program": "The DFT code, with UPET 0.3.1 and ASE 3.30 for the paths", "known_error": "For insulators' own interstitials we have compared only four barriers with measurements, and plain r²SCAN was 0.2 to 0.4 eV too low for F in three fluorites, and 0.06 for Ag in AgBr."}, "notes": ["The barrier is the least energy, above the lowest form of one isolated interstitial, at which the hops that were found join into an endless path. The energy to make the interstitial, its binding to other defects, and zero-point motion are left out.", "The potential's own values, the hops' lengths and the size corrections come from structures that the learned potential PET-MAD relaxed and DFT didn't. The potential was trained on r²SCAN, and has no notion of charge.", "Each energy has its own size correction, for the strain between the defect and its periodic copies, which the potential finds in a cell of 324 atoms.", "Fixed settings of the search for hops, unless a run says otherwise: BFGS relaxes the defect's forms to 0.015 eV/Å or for 150 steps, whichever comes first. A band starts with 5 to 9 images between its ends, and has springs of 1 eV/Å² and the improved tangent. FIRE moves it to 0.3 eV/Å or for 25 steps, and then, with its top image climbing and looser limits for the others, to 0.04 eV/Å or for 80 steps. A band that passes a resting place is split there. A top image that hasn't settled is then moved on its own, by BFGS. A hop is given up if its ends relax to other places, if over 0.12 eV/Å is left on its top image, or if an atom jumps over 2.2 Å between images. In a larger cell BFGS relaxes each form and saddle to 0.01 eV/Å or for 110 steps, with a saddle kept from moving along its band. Any band still running 120 minutes into the search is stopped, and so is any relaxation at 180 minutes.", "Fixed settings of DFT's correction of a hop: it takes up to 10 quasi-Newton steps, which start from the potential's force constants and move no atom over 0.2 Å. They end once the next is predicted to change the energy by under 0.02 eV, or 0.06 after the last that is allowed, and that change is added. A saddle whose first forces reach 0.15 eV/Å (rms) is also tested by a step off it.", "The remaining notes are on the crystal's structure and ground state.", "The gap in r²SCAN is typically 20 to 30% too narrow, by our tests."], "caution": "Some of these results are doubtful; see the notes after them.", "values": {"barrier_eV": 0.97, "path_crosses_the_crystal": "in all three directions", "hops_calculated_in_DFT": [{"between": "form A and form B", "length_Å": 2.35, "direction": "along ⟨111⟩", "saddle_above_the_lowest_form_eV": 0.97}], "neighbours_of_the_moving_ion": {"at_the_limiting_saddle": "3 P at 2.42 Å and 3 Ga at 2.52 Å", "nearest_other_atom_there": "Ga at 2.94 Å", "nearest_P_there_had_they_not_moved": "2.40 Å"}, "size_correction_in_the_barrier_eV": 0.03, "by_the_learned_potential_alone": {"barrier_eV": 0.82, "energies_along_the_limiting_hop_without_size_correction_eV": [0.0, 0.16, 0.59, 0.79, 0.62, 0.24, 0.15], "limiting_hop_bows_by_Å": 0.0}}, "structure": {"cell": {"a": 5.451}, "sites": [["Ga", "4a", 0, 0, 0], ["P", "4c", 0.25, 0.25, 0.25]], "relaxed_in": "r²SCAN", "starting_structure": "a measured one from the Crystallography Open Database"}, "ground_state": {"method": "r²SCAN", "program": "dft", "energy_above_hull_meV_per_atom": 0, "magnetic_order": "none"}, "notes_on_the_results": {"notes": ["The supercell has 54 atoms and repeats every 11.6 Å, with the crystal's lattice held. The interstitial is made by adding Ga³⁺, against a uniform background charge, so no polaron goes with it. A real interstitial may take a lower charge than that.", "As the potential relaxes it, without DFT, the interstitial can rest in several forms. Form A is at (0.00, 0.00, 0.50), with 4 P at 2.42 Å and 6 Ga at 2.85 Å. Form B, which is 0.29 eV higher, is at (0.25, 0.25, 0.75), with 6 P at 2.78 Å and 4 Ga at 2.53 Å.", "On the potential's interstitial and saddle, r²SCAN found forces of 0.34 eV/Å (rms). Relaxing them in r²SCAN moved atoms by up to 0.56 Å. That took 2 steps for the interstitial and 9 steps for the saddle.", "In the supercell the potential has 0.79 eV for the saddle that limits its own easiest path, and on the same structures, with no atom moved, a second potential, PET-OMat, has 0.97 eV.", "The search follows a limited number of forms and hops, and can miss a lower path. Of 2 candidate hops, 1 was followed to a saddle."]}, "run_times": {"this_property": ["The learned potential PET-MAD, relaxations and nudged elastic bands for an interstitial's hops (55 atoms, at least 1 path, minima and saddles relaxed again with 325 atoms): 68 s on 16 vCPUs (AMD EPYC).", "The learned potential PET-MAD, finite-difference Hessian to precondition DFT's steps, 2 runs (55 atoms): 57 to 58 s each on 4 vCPUs (AMD EPYC).", "r²SCAN single point, 14 runs (55 atoms, 1 k-point, charged cell): 24 to 57 s each on 4 vCPUs (Intel Xeon), summing to 8.0 min.", "Together these used 58 vCPU-minutes."]}}